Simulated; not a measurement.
{"formula": "Zr6WIr5", "space_group": "Immm", "property": "optical response and colour of a metal", "method": {"name": "r²SCAN", "program": "dft", "known_error": "In our tests on 21 metals, its reflectance near 633 nm missed the measured one by 4 percentage points in the median, but by 19 to 28 in copper, TiN and AuAl₂, and in an earlier test by 38 in VN."}, "notes": ["The spectrum is that of independent particles, without local fields or spin–orbit coupling. The free electrons' damping isn't calculated, but taken as 0.1 eV. The transitions between bands are smeared by 0.1 eV, and their lifetimes, which would smooth peaks and dips, are left out.", "A reflectance is a flat surface's at normal incidence, and the colour is that of its mirror reflection in daylight. They and ε are means over polarisations. The film is free-standing and has that mean ε, and the sunlight is AM1.5G. The sphere is far smaller than the wavelength, and a value for a range is a mean over photon energy.", "The lowest plasmon is taken as the first energy at which ε₁ rises through zero with an ε₂ under 2, or under 5 if that zero is sharp. The strongest peak of energy loss can lie far higher. Over 8 eV ε₁ often grazes zero, so the plasmon can be many eV wide, and another zero could have counted. Its energy hasn't been tested against measurement."], "values": {"unscreened_plasma_energy_of_free_electrons_eV": 4.27, "least_unscreened_plasma_energy_over_polarisations_eV": 3.96, "polarisation_of_plasmon_and_onset": "along b", "lowest_plasmon_eV": 12.05, "interband_onset_eV": null, "reflectance_percent": {"450 nm": 50, "550 nm": 53, "633 nm": 57, "650 nm": 57}, "permittivity_at_633_nm": {"ε1": -1.3, "ε2": 23}, "interband_ε2": {"0.5 eV": 80, "0.75 eV": 51, "1 eV": 36, "1.25 eV": 29, "1.5 eV": 27, "2 eV": 22, "3 eV": 18, "5 eV": 13}, "plasmonic_quality_−ε1/ε2_at_633_nm": 0.06, "colour_CIELAB": {"L*": 78, "a*": 2, "b*": 3, "C*": 4}, "sunlight_absorbed_by_an_opaque_piece_percent": 40, "daylight_through_a_10_nm_film_percent": 22, "width_of_hyperbolic_range_eV": 0.0, "absorption_of_a_small_sphere_in_water_um2_per_um3": {"400 to 700 nm": 13, "700 to 1350 nm": 4.8}, "mean_interband_ε2_from_800_to_2500_nm": 41}, "structure": {"cell": {"a": 4.637, "b": 6.643, "c": 13.962}, "sites": [["Zr", "4g", 0, 0.2517, 0], ["Zr", "8l", 0, 0.2489, 0.334], ["W", "2b", 0, 0.5, 0.5], ["Ir", "2c", 0.5, 0.5, 0], ["Ir", "4i", 0, 0, 0.162], ["Ir", "4j", 0.5, 0, 0.325]], "relaxed_in": "r²SCAN", "starting_structure": "a calculated one from the Alexandria database"}, "ground_state": {"method": "r²SCAN", "program": "dft", "energy_above_hull_meV_per_atom": 101, "magnetic_order": "none"}, "notes_on_the_results": {"notes": ["The free electrons' plasma energy is 4.27 eV (4.0 along a, 4.7 along b and 4.1 along c). The plasmon is given for light polarised along b, where the crystal conducts best. That polarisation's ε₁ first rises through zero at 1.98 eV, but with an ε₂ of 17 that is too damped to count as a plasmon. The lowest zero that is sharp, or has little loss, is the plasmon at 12.05 eV.", "For light polarised along b, the ε₂ of the transitions between bands is already over 1 at 0.3 eV, the lowest energy that is looked at, so no onset is given. A clear window, in which it stays under 1 just above the plasmon, is looked for only where the plasmon lies under 5 eV.", "At 633 nm, depending on the polarisation, it reflects 60% along a, 52% along b and 57% along c, a contrast of 8 points.", "The absorption of a small sphere of it in water has no strong, clear peak between 0.5 and 5 eV, but rises to 42 μm² per μm³ by 5 eV. The sphere's plasmon needs ε₁ near −3.5 and a small ε₂.", "From 1.98 eV to 2.51 eV, ε₁ is negative for one polarisation and positive for another, and that is the widest of several such stretches. But to count as hyperbolic it has to be larger in size than ε₂ in both, and no such range is 0.05 eV wide. Within that stretch it comes nearest at 2.13 eV, where ε is −3.4 + 20i along a, 3.0 + 17i along b and −0.35 + 23i along c."]}, "run_times": {"this_property": ["r²SCAN single point with independent-particle optics (12 atoms, 320 k-points, 160-point k-mesh for the optics, 211 bands, k·p interpolation between the k-points): 2.5 min on 4 vCPUs (AMD EPYC)."]}}